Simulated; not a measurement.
{"formula": "Cs2TiO(P2O7)", "space_group": "Pnma", "property": "spin–orbit splittings at the band edges", "method": {"name": "r²SCAN with spin–orbit coupling", "program": "dft", "known_error": "In our tests on 11 semiconductors with no atom heavier than tellurium, r²SCAN's split-off energies were typically 5% under the measured ones (in Carrier and Wei, arXiv:cond-mat/0403409), while its gaps are usually too narrow, and its spin splittings have had only one test against measurement (Sakano et al., arXiv:1205.3005)."}, "notes": ["The bands, and so the gap, were made self-consistent with spin–orbit coupling, with no atom moved.", "The crystal has an inversion, which with time reversal keeps every level twofold, so no band's spins are split.", "Coordinates of k are in the reciprocal axes of the conventional cell.", "The remaining notes are on the crystal's structure and ground state.", "In a wide-gap oxide of Ti, V, Nb, Ta, Mo or W, the gap in r²SCAN is typically 0 to 15% below the measured edge of absorption, by our tests."], "structure": {"cell": {"a": 13.484, "b": 7.284, "c": 9.622}, "sites": [["Cs", "4c", 0.0907, 0.25, 0.126], ["Cs", "4c", 0.3963, 0.25, 0.9074], ["Ti", "4c", 0.2899, 0.25, 0.4786], ["P", "8d", 0.1555, 0.0472, 0.7247], ["O", "4c", 0.1548, 0.25, 0.7947], ["O", "4c", 0.4033, 0.25, 0.5423], ["O", "8d", 0.0525, 0.517, 0.6997], ["O", "8d", 0.2161, 0.5624, 0.8308], ["O", "8d", 0.2173, 0.0649, 0.5913]], "relaxed_in": "r²SCAN", "starting_structure": "a calculated one from the Materials Project"}, "values": {"r²SCAN_gap_without_the_coupling_eV": 4.14, "r²SCAN_gap_with_the_coupling_eV": 4.14, "valence_top_at": "zone-boundary point k = (0, 0.5, 0.5)", "conduction_bottom_at": "Γ", "valence_spin_splitting_meV": 0, "valence_spin_splitting_coefficient_α_eV_Å": 0, "conduction_spin_splitting_meV": 0, "conduction_spin_splitting_coefficient_α_eV_Å": 0}, "ground_state": {"method": "r²SCAN", "program": "dft", "energy_above_hull_meV_per_atom": 8, "magnetic_order": "none"}, "notes_on_the_results": {"notes": ["Without the coupling, neither edge is a threefold level that lies clear of the other bands, so no split-off energy is given."]}, "run_times": {"this_property": ["r²SCAN+SOC single point with band energies (52 atoms, 12 k-points, with a search for the band edges over many further k-points): 33 s on 16 vCPUs (AMD EPYC)."]}}